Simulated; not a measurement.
{"material": "amorphous Sb₂₄Se₇₆", "nominal_atomic_percent": {"Sb": 24.0, "Se": 76.0}, "how_its_cells_were_made": "A learned potential (a NEP) cooled 6 melts of about 100 atoms (starting temperature 1200 K) at 0.7 K/ps, under 0.3 GPa, and another, PET-MAD, annealed them. VASP, in r²SCAN+rVV10 without spin, then relaxed each glass's atoms and volume at 0 K. The melts were cooled under a load, which was chosen to bring six trial glasses near their measured densities. So fast a quench leaves more disorder than a real glass has, and the composition may really crystallise or unmix.", "cell": "Number 1 of 5. One cell's values scatter about the glass's.", "atoms_in_the_cell": {"Sb": 24, "Se": 76}, "structure": {"method": "A learned potential's quench, last relaxed in r²SCAN+rVV10 by our DFT code.", "cubic_cell_side_angstrom": 14.508, "positions_angstrom": {"Sb": [[5.76, 0.01, 2.75], [12.34, 11.5, 9.18], [2.49, 2.6, 14.5], [13.46, 5.01, 8.98], [1.36, 2.24, 7.1], [4.58, 3.31, 9.48], [10.0, 0.45, 10.26], [8.04, 6.45, 3.57], [10.05, 6.71, 9.95], [10.26, 4.55, 12.62], [9.74, 2.01, 2.95], [9.04, 10.11, 3.27], [8.77, 1.46, 13.79], [2.15, 6.93, 6.59], [13.74, 9.76, 0.49], [13.05, 4.07, 4.79], [5.5, 7.33, 9.73], [9.97, 9.03, 13.88], [7.0, 5.51, 14.14], [11.49, 12.32, 13.04], [5.92, 13.12, 8.6], [2.91, 10.01, 0.65], [13.44, 4.11, 0.69], [13.88, 7.7, 11.57]], "Se": [[12.72, 5.6, 2.69], [7.79, 11.08, 14.21], [12.69, 12.62, 3.42], [4.74, 7.23, 6.24], [0.01, 12.21, 7.93], [9.37, 0.01, 1.37], [12.19, 7.48, 13.65], [3.78, 9.24, 3.02], [8.8, 7.75, 7.91], [0.28, 0.52, 1.43], [11.17, 2.1, 12.89], [13.88, 14.08, 6.6], [10.95, 11.1, 0.95], [13.88, 5.09, 11.62], [13.0, 8.75, 3.66], [0.02, 0.05, 13.63], [5.87, 7.11, 1.51], [10.19, 2.05, 6.53], [6.17, 2.12, 1.28], [10.95, 4.42, 9.06], [3.89, 1.09, 10.76], [4.21, 3.85, 12.97], [1.08, 3.67, 4.87], [10.68, 12.41, 7.38], [9.85, 0.35, 4.94], [7.2, 2.79, 3.36], [5.13, 12.82, 0.78], [12.98, 1.87, 2.05], [6.63, 11.91, 6.4], [4.51, 10.93, 5.97], [5.28, 5.34, 4.9], [2.9, 12.36, 12.64], [8.39, 3.56, 6.15], [2.27, 0.01, 9.51], [1.03, 11.54, 1.48], [7.54, 8.67, 4.86], [6.18, 10.34, 12.6], [3.11, 5.65, 11.89], [8.07, 7.39, 12.75], [7.51, 9.03, 9.46], [10.1, 10.55, 11.69], [5.02, 2.29, 7.17], [3.3, 14.31, 5.34], [1.63, 8.55, 3.81], [0.53, 2.21, 12.77], [9.32, 4.59, 0.59], [1.41, 4.55, 1.24], [2.31, 4.2, 8.63], [13.25, 6.32, 6.25], [12.51, 7.92, 9.38], [8.59, 13.9, 12.16], [12.34, 13.76, 10.58], [13.76, 11.01, 12.67], [3.35, 12.96, 7.99], [6.84, 0.97, 7.85], [0.15, 13.46, 4.49], [13.54, 2.43, 8.22], [1.58, 9.41, 6.03], [1.24, 8.11, 0.05], [7.91, 3.66, 11.62], [11.61, 7.68, 5.26], [9.74, 5.42, 5.44], [6.84, 10.48, 1.8], [5.07, 12.3, 11.84], [7.7, 5.11, 9.75], [4.46, 5.59, 2.7], [12.24, 10.78, 4.74], [9.01, 12.82, 8.98], [4.62, 7.42, 12.25], [3.44, 1.01, 3.26], [9.82, 7.9, 2.17], [3.12, 13.77, 0.06], [2.25, 9.71, 9.33], [3.57, 12.17, 4.2], [1.94, 7.39, 9.26], [4.63, 9.72, 8.96]]}}, "density": {"method": "The volume that VASP's r²SCAN+rVV10 gave after the learned potential's quench.", "known_error": "It was about 4% under the measured density in 32 chalcogenide glasses and films.", "g_per_cm3": 4.85}, "thermal_conductivity": {"method": "Calculated by the harmonic theory of Allen and Feldman, in r²SCAN+rVV10 without spin, by our plane-wave PAW DFT code. That relaxed the cell's atoms again at its volume, to 0.003 eV/Å, and found its force constants by perturbation theory, at 300 eV and Γ. They were interpolated to 4×4×4 wavevectors. The long-ranged forces of the Born charges are left out in this cell, where the filled and empty levels at that k-point, which may be a defect's, lie within 0.5 eV, and the levels there are smeared by 0.05 eV. A mode's diffusivity sums its couplings to the others by the heat flux, and we gave that sum's delta function a Gaussian's standard deviation of 0.32 meV, which is four spacings of the lower half of the modes. The modes have Bose–Einstein statistics, and the structure is frozen at every temperature. Anharmonicity, the long free paths of sound waves, any electrons' heat and a film's interfaces are left out.", "known_error": "It usually reads low, and it failed its check on changes. For about 35 chalcogenide glasses and films at room temperature, it gave a median of about 0.75 of the measured value, and 0.6 to 1.15 for eight in ten. Most bulk selenides read about 0.7, as did Ge₂Sb₂Te₅, the best-measured film, while one laboratory's films and two Te-rich glasses mostly read high. It followed the changes among bulk Ge–Ga–Se glasses, but among like tellurides it did worse than assuming none. Other temperatures are unchecked, and many such glasses soften or crystallise below 600 K.", "cautions": ["Some of these results are doubtful; see the notes after them."], "at_300_k_w_per_m_k": 0.145, "along_x_y_and_z_at_300_k_w_per_m_k": [0.146, 0.139, 0.151], "by_temperature_w_per_m_k": {"100 K": 0.135, "150 K": 0.141, "200 K": 0.144, "250 K": 0.145, "300 K": 0.145, "400 K": 0.146, "500 K": 0.147, "600 K": 0.147}, "notes_on_the_results": {"cautions": ["In this cell, some interpolated modes away from Γ are imaginary, and are left out."]}}, "notes_on_the_results": {"remarks": ["One melt gave no relaxation. The relaxation stalled."]}, "run_times": ["r²SCAN+rVV10 relaxation, perturbation theory and Allen–Feldman sums in our DFT code (100 atoms): 1,008 s on 16 vCPUs (AMD EPYC)."]}